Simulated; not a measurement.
{"formula": "Cu2CdSiTe2S2", "space_group": "Fmm2", "property": "Seebeck coefficient against doping and temperature", "of": {"carriers": "electrons"}, "method": {"name": "Boltzmann equation at a constant relaxation time, on r²SCAN's bands with spin–orbit coupling", "program": "The DFT code and BoltzTraP2 26.3.1", "known_error": "In our tests on 18 doped crystals with gaps under 1 eV in r²SCAN, it missed 76 measured coefficients by 24 μV/K in the median, and nine in ten by under 100."}, "notes": ["BoltzTraP2 interpolated the bands from 281 k-points that symmetry leaves distinct, and misses further points near the edges by about 1 meV.", "Each mass is that of one parabolic band with as many electrons and the same conductivity or Seebeck coefficient. Those are of the electrons alone, and count the undoped crystal's own among them.", "The values without an axis are for grains of all orientations side by side.", "While one sign of carrier conducts, the coefficient depends on how the relaxation time changes with energy, and not on its length. The second set of values has scattering in proportion to the density of states, which in doped crystals missed measurements by more, nearly always falling short, and sometimes had the wrong sign.", "The highest power factor is sought among the dopings of 10¹⁷ to 10²¹ per cm³ that give the coefficient the carriers' own sign, and leave the Fermi level within 0.5 eV of the gap.", "Doping only moves the Fermi level in the static crystal's bands, which is crude at 10²¹ per cm³. Phonon drag and polarons are left out, and whether the crystal can be so doped or so heated isn't calculated.", "The remaining notes are on the crystal's structure and ground state.", "r²SCAN puts Cu's and Ag's filled d levels too high, so such a compound's gap is typically 0.6 to 1.1 eV too narrow, and can close."], "caution": "Some of these results are doubtful; see the notes after them.", "structure": {"cell": {"a": 8.194, "b": 8.265, "c": 11.006}, "sites": [["Cu", "8b", 0.25, 0.25, 0], ["Cd", "4a", 0, 0, 0.2079], ["Si", "4a", 0, 0, 0.7114], ["Te", "8c", 0, 0.231, 0.859], ["S", "8d", 0.2143, 0, 0.5947]], "relaxed_in": "r²SCAN", "starting_structure": "a calculated one from the Open Quantum Materials Database"}, "values": {"net_doping_per_cm3": [1e+18, 1e+19, 1e+20, 1e+21], "seebeck_coefficient_microvolt_per_K": {"300 K": [-350, -179, -62, null], "600 K": [-459, -274, -117, null], "900 K": [-270, -324, -164, null]}, "seebeck_coefficient_with_scattering_by_density_of_states_microvolt_per_K": {"300 K": [-252, -99, -28, null], "600 K": [-373, -190, -61, null], "900 K": [-353, -249, -93, null]}, "seebeck_coefficient_by_axis_microvolt_per_K": {"a": {"300 K": [-363, -189, -67, null], "600 K": [-467, -287, -127, null], "900 K": [-146, -328, -177, null]}, "b": {"300 K": [-351, -176, -56, null], "600 K": [-456, -266, -106, null], "900 K": [-393, -318, -148, null]}, "c": {"300 K": [-335, -168, -59, null], "600 K": [-453, -265, -113, null], "900 K": [-400, -323, -157, null]}}, "conductivity_over_relaxation_time_1e18_per_ohm_m_s": {"300 K": [0.11, 1.1, 8.7, null], "600 K": [0.099, 0.96, 8.3, null], "900 K": [0.24, 0.89, 7.8, null]}, "conductivity_over_relaxation_time_by_axis_1e18_per_ohm_m_s": {"a": {"300 K": [0.13, 1.2, 11, null], "600 K": [0.12, 1.2, 11, null], "900 K": [0.37, 1.2, 11, null]}, "b": {"300 K": [0.11, 1.0, 7.7, null], "600 K": [0.091, 0.88, 7.1, null], "900 K": [0.19, 0.77, 6.4, null]}, "c": {"300 K": [0.11, 0.96, 7.0, null], "600 K": [0.085, 0.81, 6.6, null], "900 K": [0.18, 0.73, 6.2, null]}}, "undoped_seebeck_coefficient_microvolt_per_K": {"600 K": -258, "900 K": -189}, "undoped_seebeck_coefficient_with_scattering_by_density_of_states_microvolt_per_K": {"600 K": -524, "900 K": -363}, "undoped_seebeck_coefficient_by_axis_microvolt_per_K": {"a": {"600 K": -5, "900 K": -24}, "b": {"600 K": -534, "900 K": -380}, "c": {"600 K": -542, "900 K": -389}}, "undoped_conductivity_over_relaxation_time_1e18_per_ohm_m_s": {"600 K": 0.013, "900 K": 0.21}, "undoped_conductivity_over_relaxation_time_by_axis_1e18_per_ohm_m_s": {"a": {"600 K": 0.021, "900 K": 0.34}, "b": {"600 K": 0.0099, "900 K": 0.15}, "c": {"600 K": 0.0092, "900 K": 0.14}}, "undoped_carriers_of_each_sign_per_cm3": {"600 K": 1e+17, "900 K": 1.8e+18}, "fermi_level_above_the_conduction_band_bottom_eV": {"300 K": [-0.03, 0.04, 0.19, null], "600 K": [-0.14, -0.01, 0.17, null], "900 K": [-0.2, -0.08, 0.14, null]}, "conductivity_mass_in_electron_masses": {"300 K": [0.25, 0.26, 0.32, null], "600 K": [0.29, 0.29, 0.34, null], "900 K": [0.32, 0.33, 0.36, null]}, "seebeck_mass_in_electron_masses": {"300 K": [0.33, 0.37, 0.45, null], "600 K": [0.4, 0.41, 0.47, null], "900 K": [0.45, 0.46, 0.5, null]}, "highest_power_factor_over_relaxation_time_1e10_W_per_m_K2_s": {"300 K": 3.9, "600 K": 11, "900 K": 22}, "doping_at_that_power_factor_per_cm3": {"300 K": 3e+19, "600 K": 9e+19, "900 K": 3e+20}, "seebeck_coefficient_at_that_power_factor_microvolt_per_K": {"300 K": -115, "600 K": -121, "900 K": -105}, "gap_of_these_bands_eV": 0.63}, "ground_state": {"method": "r²SCAN", "program": "dft", "energy_above_hull_meV_per_atom": 77, "magnetic_order": "none"}, "notes_on_the_results": {"notes": ["The undoped crystal's own electrons and holes change the coefficient by 10 μV/K or more up to 10¹⁹ per cm³ at 900 K, and the second set's often at heavier doping and lower temperature too. Those values hang on the gap, and on giving electrons and holes the same relaxation time. r²SCAN usually makes a gap too narrow. HSE06 gives these bands a gap of 1.14 eV.", "The bands have a gap of 0.63 eV, against a gap of 0.65 eV without spin–orbit coupling.", "Within 0.3 eV of their bottom, the conduction bands have minima at Γ (one valley) and at the zone-boundary point k = (1, 0, 0) (one valley, 0.04 eV higher). Here k is in the reciprocal axes of the conventional cell. Valleys with a barrier of under 15 meV between them count as one.", "The undoped values hang on the gap, and the coefficient above all on the assumption that electrons and holes have the same relaxation time. At 300 K the gap is too wide for the sums to give them.", "A null Seebeck coefficient at one doping is where the Fermi level would lie over 0.5 eV beyond the gap, which wasn't calculated."]}, "run_times": {"this_property": ["r²SCAN+SOC single point with band energies, 4 runs (8 atoms, 5×5×5 k-mesh): from 7 s (bands at 4 k-points) to 60 s (bands at 129 k-points) on 16 vCPUs, summing to 2.0 min.", "BoltzTraP2, band interpolation and Boltzmann transport (8 atoms, 10 bands, 281 irreducible k-points): 11 s on 4 vCPUs (AMD EPYC).", "BoltzTraP2, band interpolation and search for valleys (8 atoms, 10 bands, 281 irreducible k-points): 9 s on 4 vCPUs (AMD EPYC).", "Together these used 33 vCPU-minutes."]}}